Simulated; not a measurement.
{"material": "amorphous Sb₁₆Te₇₆Se₈", "nominal_atomic_percent": {"Sb": 16.0, "Se": 8.0, "Te": 76.0}, "how_its_cells_were_made": "A learned potential (a NEP) cooled 6 melts of about 100 atoms (starting temperature 1200 K) at 0.7 to 2.1 K/ps, under 0.3 GPa, and another, PET-MAD, annealed them. VASP, in r²SCAN+rVV10 without spin, then relaxed each glass's atoms and volume at 0 K. The melts were cooled under a load, which was chosen to bring six trial glasses near their measured densities. So fast a quench leaves more disorder than a real glass has, and the composition may really crystallise or unmix.", "cell": "Number 6 of 6. One cell's values scatter about the glass's.", "atoms_in_the_cell": {"Sb": 16, "Se": 8, "Te": 76}, "structure": {"method": "A learned potential's quench, last relaxed in r²SCAN+rVV10 by our DFT code.", "cubic_cell_side_angstrom": 15.155, "positions_angstrom": {"Sb": [[15.06, 8.23, 11.49], [3.03, 3.71, 8.94], [8.75, 3.02, 9.34], [11.92, 0.18, 9.26], [5.61, 7.49, 2.38], [7.55, 3.87, 2.59], [1.97, 4.87, 12.58], [13.18, 9.56, 0.69], [9.68, 7.46, 1.99], [9.79, 0.9, 12.9], [12.7, 3.78, 2.77], [6.39, 5.65, 10.83], [1.64, 11.33, 13.59], [9.55, 11.75, 11.36], [15.07, 12.22, 10.05], [14.6, 13.1, 3.23]], "Se": [[10.63, 2.76, 1.52], [11.14, 2.29, 10.62], [7.47, 5.83, 0.9], [6.11, 4.24, 8.76], [0.71, 7.06, 13.62], [10.95, 12.92, 13.27], [2.6, 5.92, 10.23], [8.89, 4.78, 11.49]], "Te": [[5.49, 2.51, 1.06], [4.46, 5.65, 13.91], [5.59, 10.15, 6.5], [2.0, 13.55, 11.82], [5.55, 15.07, 2.73], [6.62, 9.47, 11.37], [14.39, 1.46, 2.75], [0.41, 14.25, 8.08], [11.72, 3.42, 6.6], [6.28, 14.5, 7.22], [9.67, 9.95, 6.41], [7.93, 14.96, 15.01], [13.87, 1.06, 5.5], [12.09, 1.63, 14.72], [14.72, 1.45, 12.9], [2.61, 9.36, 11.32], [2.8, 0.37, 2.99], [9.03, 12.04, 14.91], [12.0, 7.14, 12.08], [0.28, 2.71, 8.9], [7.47, 8.18, 13.66], [5.68, 5.3, 4.39], [9.51, 13.84, 9.41], [0.48, 4.0, 5.95], [4.55, 12.54, 14.5], [7.82, 9.05, 3.39], [13.98, 5.19, 0.65], [10.17, 14.89, 2.59], [7.22, 0.96, 10.79], [3.96, 11.3, 2.69], [5.26, 12.89, 4.7], [12.65, 13.68, 5.32], [9.86, 1.35, 6.72], [6.75, 11.68, 8.62], [5.55, 1.93, 6.13], [3.01, 6.13, 1.05], [14.22, 3.76, 11.28], [12.89, 6.33, 9.25], [0.65, 5.41, 3.46], [5.98, 10.59, 0.9], [0.36, 10.55, 4.05], [4.48, 12.62, 10.41], [2.7, 0.26, 15.06], [12.7, 11.59, 8.26], [3.16, 2.1, 11.25], [6.32, 13.85, 12.77], [7.93, 6.18, 5.94], [2.87, 6.89, 6.54], [9.15, 12.56, 5.8], [8.27, 0.85, 4.32], [3.67, 8.8, 4.25], [9.95, 9.37, 14.02], [13.86, 6.1, 6.38], [12.23, 4.73, 13.58], [3.64, 14.45, 8.33], [9.96, 5.58, 4.18], [5.22, 7.69, 7.9], [9.35, 12.24, 3.02], [14.12, 10.6, 12.8], [1.02, 2.61, 15.1], [0.7, 9.37, 1.43], [1.46, 12.5, 6.13], [12.24, 8.43, 3.15], [8.02, 7.81, 9.61], [2.23, 10.52, 8.71], [0.34, 13.65, 0.06], [10.38, 5.55, 8.18], [5.66, 2.71, 12.39], [0.7, 8.38, 7.55], [2.9, 1.17, 5.91], [3.03, 3.66, 2.44], [8.55, 3.39, 13.64], [12.82, 12.39, 1.08], [13.17, 14.08, 11.43], [11.44, 10.01, 10.14], [12.34, 9.9, 5.76]]}}, "density": {"method": "The volume that VASP's r²SCAN+rVV10 gave after the learned potential's quench.", "known_error": "It was about 4% under the measured density in 32 chalcogenide glasses and films.", "g_per_cm3": 5.86}, "thermal_conductivity": {"method": "Calculated by the harmonic theory of Allen and Feldman, in r²SCAN+rVV10 without spin, by our plane-wave PAW DFT code. That relaxed the cell's atoms again at its volume, to 0.003 eV/Å, and found its force constants by perturbation theory, at 300 eV and Γ. They were interpolated to 4×4×4 wavevectors. The long-ranged forces of the Born charges are left out in this cell, where the filled and empty levels at that k-point, which may be a defect's, lie within 0.5 eV, and the levels there are smeared by 0.05 eV. A mode's diffusivity sums its couplings to the others by the heat flux, and we gave that sum's delta function a Gaussian's standard deviation of 0.26 meV, which is four spacings of the lower half of the modes. The modes have Bose–Einstein statistics, and the structure is frozen at every temperature. Anharmonicity, the long free paths of sound waves, any electrons' heat and a film's interfaces are left out.", "known_error": "It usually reads low, and it failed its check on changes. For about 35 chalcogenide glasses and films at room temperature, it gave a median of about 0.75 of the measured value, and 0.6 to 1.15 for eight in ten. Most bulk selenides read about 0.7, as did Ge₂Sb₂Te₅, the best-measured film, while one laboratory's films and two Te-rich glasses mostly read high. It followed the changes among bulk Ge–Ga–Se glasses, but among like tellurides it did worse than assuming none. Other temperatures are unchecked, and many such glasses soften or crystallise below 600 K.", "cautions": ["Some of these results are doubtful; see the notes after them."], "at_300_k_w_per_m_k": 0.165, "along_x_y_and_z_at_300_k_w_per_m_k": [0.156, 0.149, 0.191], "by_temperature_w_per_m_k": {"100 K": 0.155, "150 K": 0.161, "200 K": 0.163, "250 K": 0.164, "300 K": 0.165, "400 K": 0.166, "500 K": 0.166, "600 K": 0.166}, "notes_on_the_results": {"cautions": ["In this cell, some interpolated modes away from Γ are imaginary, and are left out."]}}, "notes_on_the_results": {"remarks": ["3 of the 6 melts showed Bragg peaks at first, and ended amorphous only when cooled again, faster."]}, "run_times": ["r²SCAN+rVV10 relaxation, perturbation theory and Allen–Feldman sums in our DFT code (100 atoms): 3,373 s on 16 vCPUs (AMD EPYC)."]}